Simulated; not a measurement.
{"formula": "CoGa2", "space_group": "I4/mmm", "property": "optical response and colour of a metal", "method": {"name": "r²SCAN", "program": "dft", "known_error": "In our tests on 21 metals, its reflectance near 633 nm missed the measured one by 4 percentage points in the median, but by 19 to 28 in copper, TiN and AuAl₂, and in an earlier test by 38 in VN."}, "notes": ["The spectrum is that of independent particles, without local fields or spin–orbit coupling. The free electrons' damping isn't calculated, but taken as 0.1 eV. The transitions between bands are smeared by 0.1 eV, and their lifetimes, which would smooth peaks and dips, are left out.", "A reflectance is a flat surface's at normal incidence, and the colour is that of its mirror reflection in daylight. They and ε are means over polarisations. The film is free-standing and has that mean ε, and the sunlight is AM1.5G. The sphere is far smaller than the wavelength, and a value for a range is a mean over photon energy. The dip is the lowest clear local minimum from 390 to 750 nm, and its place is only rough.", "These are the figures of the magnetic order that is given, and can change much with that order. The plasma energy and colour can be far off if the moments are false.", "The lowest plasmon is taken as the first energy at which ε₁ rises through zero with an ε₂ under 2, or under 5 if that zero is sharp. The strongest peak of energy loss can lie far higher. Over 8 eV ε₁ often grazes zero, so the plasmon can be many eV wide, and another zero could have counted. Its energy hasn't been tested against measurement.", "The remaining notes are on the crystal's structure and ground state.", "r²SCAN puts the magnetic metals Cr, Fe and Co too low in energy beside many of their compounds, so one that has been made can seem unstable, most of all where that element is among its competing phases.", "r²SCAN can give a metal moments that are too large, or that the real one lacks, and can choose the wrong order."], "values": {"unscreened_plasma_energy_of_free_electrons_eV": 3.0, "polarisation_of_plasmon_and_onset": "across c", "lowest_plasmon_eV": 15.33, "interband_onset_eV": null, "reflectance_percent": {"450 nm": 41, "550 nm": 48, "633 nm": 52, "650 nm": 53}, "permittivity_at_633_nm": {"ε1": -0.69, "ε2": 15}, "dip_in_reflectance": {"wavelength_nm": 440, "reflectance_percent": 41}, "interband_ε2": {"0.5 eV": 98, "0.75 eV": 61, "1 eV": 37, "1.25 eV": 27, "1.5 eV": 22, "2 eV": 15, "3 eV": 14, "5 eV": 12}, "plasmonic_quality_−ε1/ε2_at_633_nm": 0.05, "colour_CIELAB": {"L*": 75, "a*": 0, "b*": 7, "C*": 7}, "sunlight_absorbed_by_an_opaque_piece_percent": 42, "daylight_through_a_10_nm_film_percent": 30, "width_of_hyperbolic_range_eV": null, "absorption_of_a_small_sphere_in_water_um2_per_um3": {"400 to 700 nm": 17, "700 to 1350 nm": 5.3}, "mean_interband_ε2_from_800_to_2500_nm": 46}, "structure": {"cell": {"a": 3.96, "c": 11.291}, "sites": [["Co", "4e", 0, 0, 0.1167], ["Ga", "4c", 0, 0.5, 0], ["Ga", "4d", 0, 0.5, 0.25]], "relaxed_in": "r²SCAN", "starting_structure": "a calculated one from the Alexandria database"}, "ground_state": {"method": "r²SCAN", "program": "dft", "energy_above_hull_meV_per_atom": 67, "magnetic_order": "antiferromagnetic"}, "notes_on_the_results": {"notes": ["The free electrons' plasma energy is 3.00 eV (3.3 across c and 2.3 along c). The plasmon is given for light polarised across c, where the crystal conducts best. That polarisation's ε₁ first rises through zero at 2.50 eV, but with an ε₂ of 11 that is too damped to count as a plasmon. The lowest zero that is sharp, or has little loss, is the plasmon at 15.33 eV.", "Up to 8 eV, the mean ε₂ of the transitions between bands has a local peak of 15 at 4.0 eV. For light polarised across c, the ε₂ of the transitions between bands is already over 1 at 0.3 eV, the lowest energy that is looked at, so no onset is given. A clear window, in which it stays under 1 just above the plasmon, is looked for only where the plasmon lies under 5 eV.", "At 633 nm, by axis, ε is −4.2 + 13i across c and 6.4 + 18i along c. Depending on the polarisation, the reflectance runs from 47 to 56%, a contrast of 9 points.", "The absorption of a small sphere of it in water has no strong, clear peak between 0.5 and 5 eV, but rises to 47 μm² per μm³ by 5 eV. The sphere's plasmon needs ε₁ near −3.5 and a small ε₂.", "From 0.85 eV to 2.54 eV, ε₁ is negative for one polarisation and positive for another, and that is the widest of several such stretches. But to count as hyperbolic it has to be larger in size than ε₂ in both, and no such range is 0.05 eV wide. Within that stretch it comes nearest at 1.98 eV, where ε is −3.9 + 13i across c and 6.6 + 18i along c.", "The order of its spins splits polarisations that the structure makes alike, so its contrast between polarisations and any hyperbolic range may owe something to that order, and aren't given as values.", "The remaining notes are on the crystal's structure and ground state.", "The crystal lies 67 meV per atom above another structure of this formula, one built by analogy with a form of CoZnGa, in space group P4/mmm."]}, "run_times": {"this_property": ["r²SCAN single point with independent-particle optics (12 atoms, 600 k-points, 300-point k-mesh for the optics, 162 bands, k·p interpolation between the k-points, spin-polarised): 85 s on 16 vCPUs (AMD EPYC)."]}}